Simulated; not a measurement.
{"formula": "K2UTaO6", "space_group": "Fm-3m", "property": "relaxed structure and formation energy", "method": {"name": "r²SCAN+U (U = 1 eV on uranium)", "program": "dft", "known_error": "On oxides and halides of Ce and uranium in our tests, it missed measured formation enthalpies by 0.04 eV per atom on average."}, "notes": ["A learned potential took the relaxation's first steps, and DFT finished it. No distortion of lower symmetry was looked for, except any that an order of spins or orbitals brings, so the crystal may be unstable against one.", "The values with spin–orbit coupling rest on a further run, with no atom moved and the spins started along c. All the others leave it out.", "The hull is built from a list of measured and predicted phases of these elements, in the same method. Most of those were relaxed by a learned potential and then loosely by DFT, which in a few left the potential's cell as it was.", "The energies of the metals with a U, and of O₂, F₂ and Cl₂, each have a shift that is fitted to measured formation enthalpies.", "The formation energy is relative to bcc K, uranium's fitted energy, bcc Ta and O₂'s fitted energy.", "Our list of phases has no other structure of this formula, so none was compared.", "The moments on uranium are the spins alone, without the orbital moment, which opposes the spin and is usually as large or larger. The real moments on uranium, and their order, may be quite different, or they may vanish.", "Uranium has no stable isotope, so this crystal is radioactive.", "Its gap is called direct or indirect in the zone of the magnetic cell, which is twice as large as the crystal's primitive cell and folds its bands.", "The formation energy isn't corrected for spin–orbit coupling.", "In our tests on UO₂, CeO₂ and CeF₃, the gap in r²SCAN+U was about 1 to 3 eV too narrow (against the measured gaps in Chen and Kaltsoyannis, J. Phys. Chem. C 126, 11426, 2022; Lukens et al., Chemical Science, 2023; and Itoh et al., Journal of Luminescence, 2009).", "With spin–orbit coupling a gap in r²SCAN+U is usually too narrow, so it needn't be nearer the real one than the gap without.", "r²SCAN+U can choose the wrong magnetic order, or give one to a crystal that really has none."], "caution": "Some of these results are doubtful; see the notes after them.", "values": {"formation_energy_eV_per_atom": -3.087, "energy_above_hull_meV_per_atom": 10, "band_gap_eV": 2.55, "gap_is_direct": true, "least_direct_gap_eV": 2.55, "density_g_per_cm3": 6.88, "volume_Å3_per_atom": 14.31, "magnetic_order": "antiferromagnetic", "kind_of_order_is_decided_in_this_method": true, "net_moment_μB_per_formula_unit": 0.0, "band_gap_with_spin_orbit_eV": 2.23, "dimensions_of_bonding": 3, "is_polar": false, "nearest_neighbours_Å": {"Ta–O": 1.99, "U–O": 2.16, "K–O": 2.94}, "neighbours": {"K": "12 O at 2.94 Å [KO₁₂ cuboctahedron]", "U": "6 O at 2.16 Å [UO₆ octahedron]", "Ta": "6 O at 1.99 Å [TaO₆ octahedron]", "O": "1 Ta at 1.99 Å, 1 U at 2.16 Å and 4 K at 2.94 Å"}, "shortest_distances_of_other_pairs_Å": {"K–U": 3.6, "K–Ta": 3.6}, "lowest_mixture_of_other_formulas": [{"formula": "KTaO3", "space_group": "Pm-3m", "share_of_atoms": 0.5, "formation_energy_eV_per_atom": -3.017, "structure_is_from": "the Materials Project"}, {"formula": "KUO3", "space_group": "Pm-3m", "share_of_atoms": 0.5, "formation_energy_eV_per_atom": -3.177, "structure_is_from": "the Materials Project"}], "energy_above_that_mixture_meV_per_atom": 10}, "structure": {"cell": {"a": 8.303}, "sites": [["K", "8c", 0.25, 0.25, 0.25], ["U", "4a", 0, 0, 0], ["Ta", "4b", 0.5, 0.5, 0.5], ["O", "24e", 0.2599, 0, 0]], "relaxed_in": "r²SCAN+U (U = 1 eV on uranium)", "before_relaxation": {"source": "a calculated one from the Alexandria database", "space_group": "Fm-3m", "cell": {"a": 8.368}, "sites": [["K", "8c", 0.25, 0.25, 0.25], ["U", "4a", 0, 0, 0], ["Ta", "4b", 0.5, 0.5, 0.5], ["O", "24e", 0.2593, 0, 0]]}}, "notes_on_the_results": {"notes": ["Through its 6 O, U shares corners with 6 Ta. Through its 6 O, Ta shares corners with 6 U. That count leaves out K.", "Occupations of the f shells' natural orbitals, out of 1 for each spin, with U = 1 eV on uranium: U, majority 1.00, 0.21 × 3, 0.08 × 3 and minority 0.16 × 3, 0.08 × 3, 0.00. These 5f orbitals are found without spin–orbit coupling, which would mix them, so the real states are combinations of them.", "The electrons with a U may settle in several states, and this is the lowest that a search found in this cell."]}, "run_times": {"relaxation_and_ground_state": ["The learned potential PET-OMat, first guess at the structure, which DFT may not use (10 atoms): 8 s on 4 vCPUs (AMD EPYC).", "r²SCAN+U single point, 10 runs: from 6 s (10 atoms, 4×4×4 k-mesh, light settings) to 33 s (10 atoms, 8×8×8 k-mesh, spin-polarised) on 4 vCPUs (Intel Xeon), summing to 2.7 min.", "r²SCAN+U single point (20 atoms, 256 k-points, spin-polarised): 30 s on 16 vCPUs (Intel Xeon).", "r²SCAN+U search for the lowest filling of the orbitals, 2 runs (16 k-points, spin-polarised, light settings): 14 s (20 atoms) and 31 s (10 atoms) on 4 vCPUs (Intel Xeon).", "r²SCAN+U relaxation (10 atoms, 4×4×4 k-mesh, spin-polarised, 4 steps): 42 s on 4 vCPUs (Intel Xeon).", "r²SCAN+U single point with band energies, 2 runs (20 atoms, 256 k-points, spin-polarised): 16 s (bands at 40 k-points) and 29 s (bands at 28 k-points) on 16 vCPUs.", "r²SCAN+U single point with band energies (20 atoms, 25 k-points, bands at 11 k-points, spin-polarised): 35 s on 4 vCPUs (Intel Xeon).", "r²SCAN+U+SOC single point with band energies, 2 runs (20 atoms, 25 k-points): 35 s (bands at 11 k-points) and 5.2 min (with a search for the band edges over many further k-points) on 16 vCPUs (AMD EPYC).", "Together these used 2.2 vCPU-hours."]}}